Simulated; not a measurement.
{"formula": "VNiRuPt", "space_group": "Pmmm", "property": "orbital make-up of the electronic states", "method": {"name": "r²SCAN, with Löwdin's projections of the states", "program": "our DFT code", "known_error": "In our tests on 61 crystals, our DFT code and VASP agreed within 0.05 eV on a centre and 1 point on a share nine times in ten, but another choice of orbitals often changes a share by 10 to 60% of itself, and typically moves a centre by 0.1 eV, or by 0.3 for an early metal's d and 0.7 for a metal's p."}, "notes": ["Our DFT code projects the states on free atoms' orbitals, made orthogonal by Löwdin's method, and our own script averages over energy, so counts and shares are approximate.", "A shell's centre is the mean energy of the middle 80% of its filled states, over all its element's atoms, and its marks are the means around their 10% and 90% points. Its count includes its share of the bonds, so a formally empty shell has one too.", "Energies are from the Fermi level, and states are counted down to −12 eV, or −17 for V 3d. A shell may have gaps between its marks, so its centre is a mean and needn't be a level. Weight in a distant band can pull a mark far out, and the centre too.", "Densities of states are of both spins, and are converged to about 5%, except beside narrow peaks and in dips. Those at the Fermi level are averaged over about 0.1 eV, so beside a steep edge they take in its tail.", "The rest of the states lies in shells that aren't named, such as most elements' outer s, or in no orbital, as between the atoms. Most metals' empty p shells aren't projected on, so their neighbours' counts and shares take in part of that weight.", "These states are calculated without spin–orbit coupling, which would split Pt 5d.", "The remaining notes are on the crystal's structure and ground state.", "The magnetic orders were compared without spin–orbit coupling, which is strong on Ru, and can change which is lowest.", "r²SCAN can give a metal moments that are too large, or that the real one lacks, and can choose the wrong order."], "values": {"filled_shells": {"V 3d": {"electrons_per_atom": 3.8, "centre_eV": -2.56, "lower_mark_eV": -5.4, "upper_mark_eV": -0.5}, "Ni 3d": {"electrons_per_atom": 8.7, "centre_eV": -2.23, "lower_mark_eV": -4.4, "upper_mark_eV": -0.9}, "Ru 4d": {"electrons_per_atom": 7.4, "centre_eV": -2.95, "lower_mark_eV": -5.6, "upper_mark_eV": -0.7}, "Pt 5d": {"electrons_per_atom": 8.9, "centre_eV": -4.33, "lower_mark_eV": -5.9, "upper_mark_eV": -1.5}}, "states_at_the_fermi_level_per_eV_per_atom": 0.61, "mean_states_per_eV_per_atom_in_ranges_from_the_fermi_level": {"−1.5 to 0 eV": 1.09, "−0.3 to 0 eV": 0.68, "0 to 0.3 eV": 0.57, "0 to 1.5 eV": 1.14}, "shares_at_the_fermi_level_percent": {"V 3d": 35, "Ru 4d": 27, "Ni 3d": 22, "Pt 5d": 10, "the rest": 6}, "states_at_the_fermi_level_per_eV_per_atom_of_its_element": {"V 3d": 0.86, "Ni 3d": 0.52, "Ru 4d": 0.65, "Pt 5d": 0.25}}, "structure": {"cell": {"a": 3.569, "b": 3.732, "c": 3.942}, "sites": [["V", "1a", 0, 0, 0], ["Ni", "1g", 0, 0.5, 0.5], ["Ru", "1f", 0.5, 0.5, 0], ["Pt", "1d", 0.5, 0, 0.5]], "relaxed_in": "r²SCAN", "starting_structure": "a calculated one from the Alexandria database"}, "ground_state": {"method": "r²SCAN", "program": "our DFT code", "energy_above_hull_meV_per_atom": 18, "magnetic_order": "ferrimagnetic"}, "notes_on_the_results": {"notes": ["Within 1.5 eV of the Fermi level the density of states, per eV and atom and averaged over about 0.1 eV, is highest (1.70) at −1.35 eV. Within 1.5 eV of the Fermi level it is lowest (0.56) at +0.15 eV."]}, "run_times": {"this_property": ["Our DFT code, r²SCAN single point with density of states (4 atoms, 900 k-points, 5,508-point k-mesh for the density of states, spin-polarised): 33 s on 16 vCPUs (AMD EPYC)."]}}